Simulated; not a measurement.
{"material": "amorphous Al₀.₆Mg₀.₄O₁.₃ on SiGe", "family": "amorphous insulators on silicon, germanium and other cubic channels", "design": {"channel": "SiGe", "host": "Al", "guest": "Mg", "share": 0.4, "nitrogen": 0}, "what": "one periodic stack of amorphous Al₀.₆Mg₀.₄O₁.₃ and SiGe(001), with two interfaces", "formula": "Al38Mg25Ge44O98Si44", "method": "A stack is periodic, with two abrupt interfaces on SiGe(001), and has no native oxide, interlayer, hydrogen or fixed charge. The insulator has just enough extra anions to take the electrons of the faces' cut bonds. The channel is an unstrained, ordered cell of eight atoms, and not a random alloy. The insulator was melted and quenched between the faces by the learned potential PET-MAD, with every mass set to 25 u, under restraints that keep the channel whole, its back bonds free of anions, the anions apart and the film unpolarised. Then r²SCAN relaxed it for up to about eight steps at one k-point, with the channel's inner planes held, and lined up the two sides by the potentials at their atoms. The insulator's edges are medians over 6 cells of the glass alone, which PET-MAD quenched and r²SCAN relaxed. They are from PBE0 with 1/ε∞ of exact exchange, in one snapshot of PET-MAD's zero-point and 300 K vibrations. The channel's edges are HSE06's at r²SCAN's lattice, with the valence edge raised as spin–orbit coupling raises r²SCAN's. The code is our DFT code, but for the channel's lattice and spin–orbit shift and the glass's ε∞, which are VASP's.", "check_against_measurements": {"summary": "This method failed its check, against internal photoemission from one group on 12 channels and photoemission from seven groups on silicon. Between channels, a change in the insulator's conduction edge over the channel's valence edge was 0.68 eV off (root mean square), where 0.5 was allowed and predicting no change gives 0.70. A change of insulator was 0.69 eV off for electrons, against 0.64, and 0.87 for holes, against 0.92. Without silica, both were about twice as far off as predicting no change. Against internal photoemission, the conduction edges of insulators other than silica lay 0.5 eV too low on silicon, on average, and 0.5 eV too high on germanium. Barriers for holes were 0.7 eV too high on average, and Al₂O₃'s and HfO₂'s on silicon 0.9 to 2.3 eV too high. Nine of the alloy channels weren't compared, SiGe among them. The channel's gap, which the barrier for electrons subtracts, is unchecked, as are the density, the permittivity and the bonds.", "properties": {}}, "caveats": ["The potential feels no long-range field, and it sets where the ions near the interface end up, and so the interface's dipole. Melting eight pairs again in r²SCAN moved their mean barriers by up to 0.7 eV, and the standard errors leave that out.", "A stack has a gap if r²SCAN gives it over 0.3 eV at its one k-point. The others are averaged in, and the mean is unsound if they are the majority.", "By our own rule, a cell is partly crystallised if its cations' strongest Bragg peak is over half a perfect crystal's. Glassy ones have 0.15 to 0.4 of it, and some lie between.", "The hybrid's gaps of these glasses can miss those of real films by about 2 eV either way. Silica's is 9.9 eV against a measured 8.9 (Afanas'ev and Stesmans, 2000)."], "this_stack": {"electron_barrier_ev": 1.644, "hole_barrier_ev": 4.33, "r2scan_gap_at_one_k_point_ev": 0.598}, "mean_of_all_stacks": {"electron_barrier_ev": 2.269, "hole_barrier_ev": 3.703, "percent_with_a_gap": 90.0}, "partly_crystallised": false, "strongest_bragg_peak_of_the_cations": 0.182, "mean_atom_of_the_channel_faces": {"bonds_to_insulator_anions": 2.062, "bonds_to_insulator_cations": 0.125, "bonds_along_the_face": 0.0, "share_with_under_four_bonds": 0.0}, "largest_force_left_ev_angstrom": 0.099, "quench_ps": 14.1, "structure_from_learned_potential": {"lattice_angstrom": [[11.106, 0.0, 0.0], [0.0, 11.106, 0.0], [0.0, 0.0, 31.615]], "sites_fractional": [["Si", 0.0395, 0.0363, 0.4477], ["Ge", 0.2413, 0.2555, 0.4428], ["Si", 0.0086, 0.5209, 0.4341], ["Ge", 0.2267, 0.7319, 0.4403], ["Si", 0.5019, 0.0456, 0.4449], ["Ge", 0.7409, 0.23, 0.4317], ["Si", 0.5131, 0.5306, 0.4656], ["Ge", 0.7246, 0.7294, 0.4392], ["Si", 0.1237, 0.3845, 0.3949], ["Ge", 0.3755, 0.1395, 0.3951], ["Si", 0.1156, 0.8805, 0.3996], ["Ge", 0.3851, 0.6108, 0.4022], ["Si", 0.6153, 0.3886, 0.3996], ["Ge", 0.8956, 0.1173, 0.3956], ["Si", 0.604, 0.8821, 0.4022], ["Ge", 0.8747, 0.6327, 0.3923], ["Si", 0.0058, 0.2528, 0.3515], ["Ge", 0.2474, 0.001, 0.3539], ["Si", 0.0029, 0.7582, 0.3516], ["Ge", 0.2553, 0.5022, 0.3522], ["Si", 0.5083, 0.2576, 0.3521], ["Ge", 0.7459, 0.995, 0.3547], ["Si", 0.4974, 0.749, 0.355], ["Ge", 0.7452, 0.4985, 0.352], ["Si", 0.1223, 0.125, 0.3074], ["Ge", 0.3778, 0.375, 0.3074], ["Si", 0.1223, 0.625, 0.3074], ["Ge", 0.3778, 0.875, 0.3074], ["Si", 0.6223, 0.125, 0.3074], ["Ge", 0.8778, 0.375, 0.3074], ["Si", 0.6223, 0.625, 0.3074], ["Ge", 0.8778, 0.875, 0.3074], ["Si", 0.0027, 0.0, 0.2635], ["Ge", 0.2472, 0.25, 0.2635], ["Si", 0.0027, 0.5, 0.2635], ["Ge", 0.2472, 0.75, 0.2635], ["Si", 0.5027, 0.0, 0.2635], ["Ge", 0.7472, 0.25, 0.2635], ["Si", 0.5027, 0.5, 0.2635], ["Ge", 0.7472, 0.75, 0.2635], ["Si", 0.1223, 0.375, 0.2196], ["Ge", 0.3778, 0.125, 0.2196], ["Si", 0.1223, 0.875, 0.2196], ["Ge", 0.3778, 0.625, 0.2196], ["Si", 0.6223, 0.375, 0.2196], ["Ge", 0.8778, 0.125, 0.2196], ["Si", 0.6223, 0.875, 0.2196], ["Ge", 0.8778, 0.625, 0.2196], ["Si", 0.0027, 0.25, 0.1756], ["Ge", 0.2472, 0.0, 0.1756], ["Si", 0.0027, 0.75, 0.1756], ["Ge", 0.2472, 0.5, 0.1756], ["Si", 0.5027, 0.25, 0.1756], ["Ge", 0.7472, 0.0, 0.1756], ["Si", 0.5027, 0.75, 0.1756], ["Ge", 0.7472, 0.5, 0.1756], ["Si", 0.1223, 0.125, 0.1317], ["Ge", 0.3778, 0.375, 0.1317], ["Si", 0.1223, 0.625, 0.1317], ["Ge", 0.3778, 0.875, 0.1317], ["Si", 0.6223, 0.125, 0.1317], ["Ge", 0.8778, 0.375, 0.1317], ["Si", 0.6223, 0.625, 0.1317], ["Ge", 0.8778, 0.875, 0.1317], ["Si", 0.0127, 0.9934, 0.089], ["Ge", 0.2507, 0.2484, 0.0856], ["Si", 0.0002, 0.5097, 0.0878], ["Ge", 0.2516, 0.7419, 0.0861], ["Si", 0.4993, 0.0035, 0.088], ["Ge", 0.7534, 0.2421, 0.0899], ["Si", 0.5088, 0.495, 0.0876], ["Ge", 0.7475, 0.7458, 0.086], ["Si", 0.1295, 0.3908, 0.0473], ["Ge", 0.3846, 0.1233, 0.0382], ["Si", 0.1204, 0.8661, 0.0424], ["Ge", 0.3967, 0.6261, 0.0429], ["Si", 0.6232, 0.3557, 0.0461], ["Ge", 0.8963, 0.1254, 0.0484], ["Si", 0.6157, 0.8756, 0.0459], ["Ge", 0.8861, 0.6347, 0.0382], ["Si", 0.9929, 0.2796, 0.0088], ["Ge", 0.2574, 0.9769, 0.9974], ["Si", 0.9764, 0.7947, 0.991], ["Ge", 0.2643, 0.5022, 0.0012], ["Si", 0.5526, 0.2028, 0.9968], ["Ge", 0.7623, 0.9955, 0.0107], ["Si", 0.4794, 0.7827, 0.9977], ["Ge", 0.7666, 0.4705, 0.0079], ["O", 0.9779, 0.9922, 0.6662], ["O", 0.5807, 0.9248, 0.7878], ["O", 0.7833, 0.0974, 0.7077], ["Al", 0.3559, 0.0843, 0.7112], ["O", 0.9201, 0.4244, 0.4555], ["Al", 0.0501, 0.216, 0.5726], ["O", 0.035, 0.0446, 0.749], ["O", 0.2992, 0.2887, 0.4952], ["O", 0.1698, 0.0246, 0.95], ["Al", 0.4224, 0.958, 0.7775], ["Al", 0.7064, 0.8105, 0.5334], ["O", 0.1394, 0.8571, 0.6197], ["O", 0.3725, 0.8712, 0.9766], ["Al", 0.1617, 0.7496, 0.5799], ["O", 0.3595, 0.2371, 0.7008], ["Al", 0.0001, 0.8871, 0.753], ["O", 0.3057, 0.8503, 0.778], ["O", 0.5082, 0.4011, 0.4921], ["O", 0.5772, 0.1153, 0.6509], ["Mg", 0.8861, 0.1525, 0.7585], ["O", 0.9934, 0.2612, 0.524], ["O", 0.5157, 0.2433, 0.9487], ["O", 0.5198, 0.6276, 0.6243], ["Mg", 0.6359, 0.653, 0.8261], ["O", 0.8709, 0.3255, 0.7523], ["O", 0.7211, 0.4998, 0.806], ["O", 0.868, 0.8941, 0.9831], ["O", 0.3013, 0.1995, 0.9046], ["Mg", 0.9091, 0.1553, 0.6502], ["Al", 0.3891, 0.3184, 0.9258], ["Al", 0.0629, 0.1482, 0.8363], ["O", 0.4278, 0.8981, 0.6322], ["O", 0.9645, 0.0036, 0.49], ["Mg", 0.404, 0.7548, 0.5203], ["O", 0.6761, 0.0432, 0.8671], ["Al", 0.1336, 0.4001, 0.8081], ["Al", 0.8357, 0.0542, 0.8678], ["O", 0.17, 0.5571, 0.8959], ["O", 0.3839, 0.6598, 0.902], ["O", 0.9771, 0.4458, 0.6818], ["O", 0.8372, 0.1525, 0.9128], ["O", 0.8934, 0.7662, 0.6605], ["Al", 0.0976, 0.3573, 0.6598], ["O", 0.8117, 0.4819, 0.6106], ["O", 0.0917, 0.3328, 0.6061], ["Al", 0.9819, 0.4287, 0.7374], ["Mg", 0.5934, 0.6239, 0.6844], ["O", 0.0449, 0.774, 0.9454], ["O", 0.5534, 0.8036, 0.8737], ["O", 0.9348, 0.5239, 0.5301], ["O", 0.8132, 0.9037, 0.5598], ["Mg", 0.3058, 0.1214, 0.8438], ["Mg", 0.2629, 0.7719, 0.7235], ["O", 0.6541, 0.7155, 0.7345], ["Mg", 0.9403, 0.8497, 0.5169], ["Al", 0.542, 0.9559, 0.6634], ["O", 0.0504, 0.2446, 0.9619], ["Mg", 0.7627, 0.3097, 0.593], ["Al", 0.4648, 0.346, 0.7139], ["Mg", 0.8139, 0.9333, 0.6861], ["O", 0.6956, 0.4997, 0.9606], ["O", 0.1793, 0.2456, 0.8156], ["O", 0.7858, 0.2855, 0.6564], ["Al", 0.5311, 0.1813, 0.6005], ["O", 0.7483, 0.3994, 0.5384], ["O", 0.8437, 0.8629, 0.7422], ["O", 0.4336, 0.0436, 0.4922], ["O", 0.0903, 0.8183, 0.7132], ["Al", 0.8777, 0.5346, 0.8097], ["O", 0.4067, 0.3845, 0.7642], ["Al", 0.6994, 0.8337, 0.766], ["Al", 0.0349, 0.8392, 0.6599], ["O", 0.3795, 0.441, 0.5775], ["Mg", 0.6593, 0.1793, 0.9118], ["Mg", 0.7819, 0.7972, 0.612], ["O", 0.4138, 0.588, 0.4997], ["O", 0.6211, 0.1463, 0.5538], ["O", 0.02, 0.8285, 0.8036], ["Al", 0.3144, 0.5516, 0.6864], ["Mg", 0.2633, 0.9992, 0.6131], ["Mg", 0.5631, 0.4356, 0.8486], ["Mg", 0.0064, 0.5244, 0.8815], ["O", 0.1528, 0.0247, 0.8511], ["O", 0.7384, 0.5226, 0.6963], ["O", 0.2357, 0.0301, 0.6812], ["Al", 0.0799, 0.5912, 0.5288], ["O", 0.7914, 0.2403, 0.4863], ["Mg", 0.3775, 0.8356, 0.8815], ["Al", 0.0901, 0.0693, 0.6966], ["O", 0.5732, 0.332, 0.6111], ["O", 0.4735, 0.5755, 0.82], ["O", 0.9939, 0.4347, 0.8279], ["Mg", 0.0754, 0.9198, 0.9047], ["Al", 0.8976, 0.7957, 0.8385], ["O", 0.6158, 0.1357, 0.4557], ["Al", 0.5176, 0.0232, 0.5395], ["Al", 0.5442, 0.6782, 0.9094], ["Al", 0.6809, 0.1987, 0.6857], ["O", 0.1647, 0.1051, 0.5715], ["O", 0.9115, 0.915, 0.8762], ["O", 0.8894, 0.4216, 0.9095], ["O", 0.9232, 0.5687, 0.7573], ["Al", 0.3494, 0.4412, 0.5198], ["O", 0.5609, 0.7294, 0.9606], ["O", 0.4603, 0.473, 0.6785], ["O", 0.3206, 0.6996, 0.6676], ["O", 0.0924, 0.6139, 0.4636], ["O", 0.3102, 0.6021, 0.7394], ["O", 0.129, 0.3885, 0.7527], ["O", 0.0767, 0.7569, 0.5325], ["Al", 0.1616, 0.1711, 0.9271], ["O", 0.412, 0.4147, 0.8835], ["O", 0.199, 0.4868, 0.5276], ["O", 0.6621, 0.3351, 0.8849], ["O", 0.7887, 0.7934, 0.486], ["O", 0.8964, 0.1711, 0.5894], ["O", 0.1068, 0.6074, 0.5898], ["O", 0.5576, 0.8686, 0.5355], ["O", 0.6114, 0.2969, 0.7215], ["Mg", 0.63, 0.2846, 0.5098], ["O", 0.6309, 0.6195, 0.4679], ["Al", 0.8914, 0.3711, 0.5063], ["Al", 0.9349, 0.273, 0.9188], ["O", 0.2918, 0.8148, 0.4801], ["Al", 0.3666, 0.5279, 0.7832], ["O", 0.4705, 0.9758, 0.715], ["O", 0.9108, 0.1203, 0.8228], ["O", 0.4217, 0.9819, 0.8424], ["Al", 0.731, 0.4575, 0.9094], ["O", 0.6602, 0.1052, 0.9817], ["Mg", 0.2677, 0.2657, 0.7578], ["Mg", 0.7218, 0.4184, 0.7493], ["O", 0.3219, 0.7506, 0.5748], ["O", 0.4136, 0.0887, 0.5782], ["O", 0.3137, 0.3845, 0.9679], ["O", 0.3422, 0.0986, 0.769], ["O", 0.1568, 0.1193, 0.4632], ["O", 0.2047, 0.8084, 0.8856], ["O", 0.749, 0.7927, 0.8173], ["Mg", 0.182, 0.8674, 0.8229], ["Al", 0.8025, 0.5411, 0.5601], ["O", 0.0558, 0.2162, 0.8874], ["O", 0.9081, 0.642, 0.8511], ["O", 0.2222, 0.4514, 0.6614], ["Al", 0.8289, 0.4407, 0.6615], ["Al", 0.4033, 0.7441, 0.6222], ["Mg", 0.2037, 0.4654, 0.5916], ["Al", 0.4881, 0.4679, 0.6161], ["Mg", 0.8682, 0.1132, 0.5278], ["Al", 0.5812, 0.9367, 0.8448], ["O", 0.0564, 0.2172, 0.6828], ["O", 0.6437, 0.5769, 0.8848], ["O", 0.6741, 0.8761, 0.6557], ["O", 0.2047, 0.6315, 0.9768], ["Al", 0.318, 0.5381, 0.8717], ["O", 0.8738, 0.3515, 0.9924], ["Mg", 0.8358, 0.6727, 0.7142], ["O", 0.2499, 0.5013, 0.8211], ["Al", 0.1849, 0.6901, 0.926], ["Mg", 0.269, 0.1252, 0.5214], ["O", 0.7326, 0.6818, 0.5654]]}, "structure_after_r2scan": {"lattice_angstrom": [[11.106, 0.0, 0.0], [0.0, 11.106, 0.0], [0.0, 0.0, 31.615]], "sites_fractional": [["Si", 0.035, 0.0346, 0.4443], ["Ge", 0.2383, 0.2515, 0.4405], ["Si", 0.0066, 0.5177, 0.432], ["Ge", 0.2233, 0.7302, 0.4391], ["Si", 0.5024, 0.0412, 0.4411], ["Ge", 0.7391, 0.2289, 0.43], ["Si", 0.5121, 0.5248, 0.4594], ["Ge", 0.7224, 0.7276, 0.436], ["Si", 0.1235, 0.3828, 0.3936], ["Ge", 0.3735, 0.1387, 0.3934], ["Si", 0.1144, 0.8773, 0.3988], ["Ge", 0.3798, 0.6127, 0.4013], ["Si", 0.615, 0.3868, 0.3993], ["Ge", 0.8935, 0.1205, 0.3942], ["Si", 0.6027, 0.8782, 0.4001], ["Ge", 0.8726, 0.6315, 0.3909], ["Si", 0.0054, 0.2528, 0.3503], ["Ge", 0.2452, 0.999, 0.353], ["Si", 0.0015, 0.757, 0.3507], ["Ge", 0.2542, 0.5011, 0.3512], ["Si", 0.5077, 0.2576, 0.3514], ["Ge", 0.7458, 0.9944, 0.354], ["Si", 0.4951, 0.7468, 0.3536], ["Ge", 0.7434, 0.496, 0.3511], ["Si", 0.1223, 0.125, 0.3074], ["Ge", 0.3778, 0.375, 0.3074], ["Si", 0.1223, 0.625, 0.3074], ["Ge", 0.3778, 0.875, 0.3074], ["Si", 0.6223, 0.125, 0.3074], ["Ge", 0.8778, 0.375, 0.3074], ["Si", 0.6223, 0.625, 0.3074], ["Ge", 0.8778, 0.875, 0.3074], ["Si", 0.0027, 0.0, 0.2635], ["Ge", 0.2472, 0.25, 0.2635], ["Si", 0.0027, 0.5, 0.2635], ["Ge", 0.2472, 0.75, 0.2635], ["Si", 0.5027, 0.0, 0.2635], ["Ge", 0.7472, 0.25, 0.2635], ["Si", 0.5027, 0.5, 0.2635], ["Ge", 0.7472, 0.75, 0.2635], ["Si", 0.1223, 0.375, 0.2196], ["Ge", 0.3778, 0.125, 0.2196], ["Si", 0.1223, 0.875, 0.2196], ["Ge", 0.3778, 0.625, 0.2196], ["Si", 0.6223, 0.375, 0.2196], ["Ge", 0.8778, 0.125, 0.2196], ["Si", 0.6223, 0.875, 0.2196], ["Ge", 0.8778, 0.625, 0.2196], ["Si", 0.0027, 0.25, 0.1756], ["Ge", 0.2472, 0.0, 0.1756], ["Si", 0.0027, 0.75, 0.1756], ["Ge", 0.2472, 0.5, 0.1756], ["Si", 0.5027, 0.25, 0.1756], ["Ge", 0.7472, 0.0, 0.1756], ["Si", 0.5027, 0.75, 0.1756], ["Ge", 0.7472, 0.5, 0.1756], ["Si", 0.1223, 0.125, 0.1317], ["Ge", 0.3778, 0.375, 0.1317], ["Si", 0.1223, 0.625, 0.1317], ["Ge", 0.3778, 0.875, 0.1317], ["Si", 0.6223, 0.125, 0.1317], ["Ge", 0.8778, 0.375, 0.1317], ["Si", 0.6223, 0.625, 0.1317], ["Ge", 0.8778, 0.875, 0.1317], ["Si", 0.0108, 0.9943, 0.0888], ["Ge", 0.25, 0.2491, 0.0854], ["Si", 0.9979, 0.5109, 0.0874], ["Ge", 0.2494, 0.7426, 0.0857], ["Si", 0.4975, 0.0032, 0.0875], ["Ge", 0.7515, 0.2439, 0.0902], ["Si", 0.5077, 0.4957, 0.087], ["Ge", 0.7459, 0.7454, 0.0853], ["Si", 0.1247, 0.3902, 0.0468], ["Ge", 0.3803, 0.1218, 0.0367], ["Si", 0.1156, 0.8649, 0.0412], ["Ge", 0.3918, 0.6242, 0.0417], ["Si", 0.6234, 0.3555, 0.0448], ["Ge", 0.8909, 0.1249, 0.0482], ["Si", 0.6109, 0.8729, 0.0447], ["Ge", 0.8803, 0.6306, 0.0357], ["Si", 0.9893, 0.2758, 0.0087], ["Ge", 0.2552, 0.9713, 0.9962], ["Si", 0.9666, 0.7958, 0.9911], ["Ge", 0.2553, 0.5036, 1.0], ["Si", 0.548, 0.2043, 0.9962], ["Ge", 0.7553, 0.9966, 0.0104], ["Si", 0.4763, 0.7778, 0.9957], ["Ge", 0.7649, 0.4631, 0.0036], ["O", 0.9769, 0.9896, 0.6634], ["O", 0.5733, 0.9215, 0.7867], ["O", 0.7832, 0.0972, 0.7043], ["Al", 0.3552, 0.0778, 0.7089], ["O", 0.9182, 0.4208, 0.4535], ["Al", 0.0467, 0.2107, 0.5705], ["O", 0.0322, 0.0426, 0.7458], ["O", 0.2974, 0.2848, 0.4924], ["O", 0.1697, 0.0184, 0.9482], ["Al", 0.4142, 0.9537, 0.7788], ["Al", 0.7065, 0.8091, 0.5303], ["O", 0.1363, 0.8526, 0.6172], ["O", 0.3697, 0.8663, 0.974], ["Al", 0.1601, 0.7456, 0.5776], ["O", 0.3579, 0.2308, 0.6983], ["Al", 0.9975, 0.8859, 0.7513], ["O", 0.2989, 0.8458, 0.7771], ["O", 0.5056, 0.3964, 0.4879], ["O", 0.5751, 0.1156, 0.6474], ["Mg", 0.886, 0.1514, 0.7567], ["O", 0.9895, 0.2558, 0.5221], ["O", 0.511, 0.2474, 0.9483], ["O", 0.5172, 0.6235, 0.6221], ["Mg", 0.6439, 0.6426, 0.8218], ["O", 0.8732, 0.3233, 0.748], ["O", 0.7324, 0.4993, 0.8016], ["O", 0.8597, 0.8954, 0.9818], ["O", 0.2984, 0.1957, 0.9047], ["Mg", 0.9049, 0.1536, 0.6496], ["Al", 0.3833, 0.3178, 0.925], ["Al", 0.0584, 0.1519, 0.8376], ["O", 0.4266, 0.8964, 0.6281], ["O", 0.9602, 0.0014, 0.4866], ["Mg", 0.404, 0.7487, 0.5179], ["O", 0.6708, 0.0443, 0.8644], ["Al", 0.1369, 0.3996, 0.8061], ["Al", 0.8303, 0.0563, 0.8667], ["O", 0.1573, 0.5572, 0.8959], ["O", 0.3844, 0.6539, 0.8961], ["O", 0.9785, 0.4419, 0.6785], ["O", 0.8315, 0.1525, 0.912], ["O", 0.8909, 0.7649, 0.6579], ["Al", 0.0989, 0.3538, 0.6566], ["O", 0.8127, 0.4806, 0.6087], ["O", 0.0929, 0.3286, 0.6028], ["Al", 0.9849, 0.4268, 0.7343], ["Mg", 0.5902, 0.6175, 0.683], ["O", 0.0293, 0.7735, 0.9443], ["O", 0.549, 0.8072, 0.8743], ["O", 0.9345, 0.5206, 0.5275], ["O", 0.8122, 0.9073, 0.5551], ["Mg", 0.3001, 0.12, 0.8454], ["Mg", 0.2582, 0.7658, 0.7229], ["O", 0.6532, 0.7192, 0.7299], ["Mg", 0.9403, 0.8472, 0.5134], ["Al", 0.5403, 0.9552, 0.6597], ["O", 0.0525, 0.2345, 0.9636], ["Mg", 0.7623, 0.3094, 0.5914], ["Al", 0.4608, 0.3405, 0.7126], ["Mg", 0.8117, 0.9315, 0.6838], ["O", 0.6893, 0.4891, 0.9568], ["O", 0.1773, 0.2441, 0.8151], ["O", 0.7815, 0.2855, 0.6543], ["Al", 0.5299, 0.1794, 0.5971], ["O", 0.7481, 0.3991, 0.5365], ["O", 0.8404, 0.8643, 0.7403], ["O", 0.4358, 0.0398, 0.4884], ["O", 0.0868, 0.8155, 0.7113], ["Al", 0.8853, 0.5369, 0.8056], ["O", 0.3992, 0.3774, 0.7623], ["Al", 0.6943, 0.8342, 0.7638], ["Al", 0.033, 0.8367, 0.6581], ["O", 0.379, 0.4387, 0.5741], ["Mg", 0.6536, 0.1782, 0.9108], ["Mg", 0.7824, 0.8004, 0.6089], ["O", 0.4144, 0.5841, 0.4951], ["O", 0.6211, 0.1428, 0.5507], ["O", 0.0161, 0.8295, 0.802], ["Al", 0.3127, 0.5482, 0.6845], ["Mg", 0.2591, 0.9955, 0.6114], ["Mg", 0.5496, 0.4337, 0.847], ["Mg", 0.997, 0.5194, 0.8794], ["O", 0.1467, 0.0252, 0.8514], ["O", 0.7383, 0.5207, 0.6944], ["O", 0.2339, 0.0259, 0.6785], ["Al", 0.0793, 0.5881, 0.5264], ["O", 0.7868, 0.2382, 0.4846], ["Mg", 0.3715, 0.8332, 0.8845], ["Al", 0.0889, 0.0666, 0.6939], ["O", 0.5716, 0.3305, 0.6067], ["O", 0.4882, 0.5681, 0.8109], ["O", 0.9972, 0.4358, 0.8248], ["Mg", 0.068, 0.9206, 0.9042], ["Al", 0.8934, 0.7967, 0.8368], ["O", 0.6185, 0.1277, 0.4504], ["Al", 0.5174, 0.0203, 0.5362], ["Al", 0.5421, 0.675, 0.9061], ["Al", 0.6774, 0.1971, 0.6834], ["O", 0.1619, 0.1001, 0.5688], ["O", 0.9055, 0.916, 0.8743], ["O", 0.8811, 0.4162, 0.9055], ["O", 0.9309, 0.5699, 0.7532], ["Al", 0.3501, 0.4398, 0.5163], ["O", 0.5537, 0.7204, 0.9582], ["O", 0.4586, 0.4683, 0.6769], ["O", 0.32, 0.6968, 0.6659], ["O", 0.0903, 0.6123, 0.4608], ["O", 0.3059, 0.5964, 0.7374], ["O", 0.1305, 0.3848, 0.7507], ["O", 0.075, 0.7536, 0.53], ["Al", 0.1587, 0.1675, 0.9275], ["O", 0.4005, 0.4101, 0.881], ["O", 0.1994, 0.4855, 0.5236], ["O", 0.6512, 0.3304, 0.8809], ["O", 0.7883, 0.7891, 0.483], ["O", 0.8936, 0.1685, 0.5884], ["O", 0.1063, 0.6027, 0.5865], ["O", 0.5576, 0.8658, 0.5318], ["O", 0.6088, 0.2942, 0.7196], ["Mg", 0.629, 0.2878, 0.509], ["O", 0.6293, 0.6164, 0.4632], ["Al", 0.8897, 0.3669, 0.5043], ["Al", 0.9283, 0.2726, 0.9226], ["O", 0.2886, 0.8123, 0.4792], ["Al", 0.3668, 0.5237, 0.7811], ["O", 0.4713, 0.9724, 0.7108], ["O", 0.9083, 0.1223, 0.8219], ["O", 0.4142, 0.9797, 0.8412], ["Al", 0.724, 0.451, 0.9052], ["O", 0.6544, 0.1063, 0.9802], ["Mg", 0.2639, 0.2576, 0.7559], ["Mg", 0.7229, 0.4131, 0.7473], ["O", 0.3205, 0.7446, 0.5726], ["O", 0.4116, 0.0891, 0.5736], ["O", 0.3023, 0.3924, 0.9635], ["O", 0.3379, 0.0919, 0.7662], ["O", 0.1531, 0.1168, 0.4591], ["O", 0.1967, 0.8057, 0.8861], ["O", 0.746, 0.7904, 0.8144], ["Mg", 0.177, 0.8664, 0.8229], ["Al", 0.8044, 0.54, 0.5584], ["O", 0.051, 0.2181, 0.8888], ["O", 0.9084, 0.6429, 0.8481], ["O", 0.2229, 0.4492, 0.6576], ["Al", 0.8288, 0.439, 0.6597], ["Al", 0.4015, 0.7413, 0.6204], ["Mg", 0.2036, 0.4613, 0.5881], ["Al", 0.4854, 0.4647, 0.6137], ["Mg", 0.861, 0.1043, 0.5274], ["Al", 0.5752, 0.9355, 0.8439], ["O", 0.0569, 0.2141, 0.6793], ["O", 0.64, 0.573, 0.881], ["O", 0.675, 0.8817, 0.6504], ["O", 0.1976, 0.6346, 0.9756], ["Al", 0.3028, 0.5331, 0.8736], ["O", 0.8746, 0.3429, 0.9848], ["Mg", 0.8329, 0.6725, 0.7122], ["O", 0.2513, 0.503, 0.8203], ["Al", 0.1637, 0.6907, 0.926], ["Mg", 0.2714, 0.1239, 0.5206], ["O", 0.7366, 0.6822, 0.5627]]}, "definitions": "The barrier for holes is the channel's valence edge less the insulator's, and that for electrons is the insulator's conduction edge less the channel's. By our own rule, the glass's valence edge passes over one filled level for every 20 anions, which in oxides usually puts it 0.2 to 0.7 eV under the highest, and with nitrogen can put it further. Its conduction edge passes over up to as many empty levels that are spread over fewer than ten atoms.", "run_times": ["r²SCAN and HSE06 on the channel's crystal in our DFT code (8 atoms): 40 s on 16 vCPUs (AMD EPYC).", "melt, quench and vibrations of the glass with PET-MAD, 6 runs (131 atoms): 1,795 to 3,274 s each on 4 vCPUs (AMD EPYC, Intel Xeon).", "r²SCAN relaxation of the glass in our DFT code, 6 runs (131 atoms): 74 to 202 s each on 16 vCPUs (AMD EPYC, Intel Xeon).", "levels of the glass in our DFT code, once with HSE06 and twice with dielectric-dependent PBE0, 6 runs (131 atoms): 227 to 406 s each on 16 vCPUs (AMD EPYC).", "melt and quench of the insulator on the channel with PET-MAD, 10 runs (249 atoms): 573 to 1,415 s each on 16 vCPUs (AMD EPYC, Intel Xeon).", "r²SCAN relaxation of the stack in our DFT code, 10 runs (249 atoms): 131 to 467 s each on 16 vCPUs (AMD EPYC, Intel Xeon)."]}